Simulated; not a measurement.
{"series": "CH3CHCH2N(CH3)CH3*, on the clean faces of conductors", "what_changes": "the face", "about": "These values are gathered from the members' own records, and the series may have further members that aren't given here. A pair of members is compared in the methods that have both. The methods disagree on it if two put it in opposite orders, each by more than any stated margin, and it's otherwise too close to tell if one is within that margin. Signs are counted likewise. A percentage is null where the mean size is within the margin. Agreement between methods doesn't show that they're right.", "quantities": [{"quantity": "the energy of 5 CH4(g) + NH3(g) → CH3CHCH2N(CH3)CH3* + 5.5 H2(g), in eV", "methods_and_checks": ["Plane-wave PAW DFT. rev-vdW-DF2 made the structures and vibrations, from starts that learned potentials proposed, and r²SCAN+rVV10, optB88-vdW and RPBE are single points on those structures. optB88-vdW is close kin to rev-vdW-DF2, so their agreement shows little, and RPBE has no dispersion, so it binds large fragments too weakly. A star marks what is adsorbed. Each fragment is alone in its cell on a clean face, where a film that grows is crowded and rough. Energies are electronic, with no zero-point energy unless they say so. Against 9 binding energies of H, O and small molecules on Ru, Rh and Ir, derived from measurements, the mean absolute error was 0.33 eV (29% of the mean size) in rev-vdW-DF2, 0.49 (43%) in r²SCAN+rVV10, 0.33 (29%) in optB88-vdW and 0.29 (25%) in RPBE. In rev-vdW-DF2, all of them were too strong. RPBE's error is mostly that of NH₃ and two alkanes, which it binds too weakly or not at all. In rev-vdW-DF2, 7 differences between them of over 0.2 eV (0.61 on average) were 25% off, and 100% had the right sign. So rev-vdW-DF2 missed our pass mark (0.2 eV and 25%, with differences under 50% off and 85% right in sign). Trends between faces are barely tested. No measured case had a halogen, a precursor or a large ligand, or was on Mo or a compound."], "members": [{"member": "NiSi(010)", "rev-vdW-DF2": 2.37, "r²SCAN+rVV10": 2.54, "optB88-vdW": 2.33, "RPBE": 4.78}, {"member": "NiSi(111)", "rev-vdW-DF2": 2.48, "r²SCAN+rVV10": 2.8, "optB88-vdW": 2.4, "RPBE": 4.72}, {"member": "Ni₂Al₃(10-11)", "rev-vdW-DF2": 2.46, "r²SCAN+rVV10": 2.88, "optB88-vdW": 2.35, "RPBE": 4.5}, {"member": "θ-CuAl₂(001)", "rev-vdW-DF2": 2.89, "r²SCAN+rVV10": 3.35, "optB88-vdW": 2.76, "RPBE": 4.87}, {"member": "θ-CuAl₂(101)", "rev-vdW-DF2": 3.35, "r²SCAN+rVV10": 3.74, "optB88-vdW": 3.23, "RPBE": 5.48}], "agreement": {"margin": 0.05, "all methods but RPBE": {"on_each_member's_sign": {"agree": 5, "disagree": 0}, "on_each_pair's_order": {"agree": 8, "disagree": 0, "too_close_to_tell": 2}}, "all methods": {"on_each_member's_sign": {"agree": 5, "disagree": 0}, "on_each_pair's_order": {"agree": 7, "disagree": 3}}, "r²SCAN+rVV10 against rev-vdW-DF2": {"on_each_member's_sign": {"agree": 5, "disagree": 0}, "on_each_pair's_order": {"agree": 9, "disagree": 0, "too_close_to_tell": 1}, "mean_difference": 0.352, "mean_absolute_difference_as_percent_of_the_mean_size": 13.0, "mean_absolute_difference_in_changes_between_members_as_percent_of_their_mean_size": 28.5}, "optB88-vdW against rev-vdW-DF2": {"on_each_member's_sign": {"agree": 5, "disagree": 0}, "on_each_pair's_order": {"agree": 8, "disagree": 0, "too_close_to_tell": 2}, "mean_difference": -0.096, "mean_absolute_difference_as_percent_of_the_mean_size": 3.5, "mean_absolute_difference_in_changes_between_members_as_percent_of_their_mean_size": 9.2}, "RPBE against rev-vdW-DF2": {"on_each_member's_sign": {"agree": 5, "disagree": 0}, "on_each_pair's_order": {"agree": 7, "disagree": 2, "too_close_to_tell": 1}, "mean_difference": 2.16, "mean_absolute_difference_as_percent_of_the_mean_size": 79.7, "mean_absolute_difference_in_changes_between_members_as_percent_of_their_mean_size": 44.4}}}]}